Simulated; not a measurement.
{"formula": "RbLaF4", "space_group": "Pnma", "property": "lattice thermal conductivity", "of": {"temperature_K": 300}, "method": {"name": "the phonons' Boltzmann equation with three-phonon, four-phonon and isotope scattering, and wave-like tunnelling between branches, on forces from r²SCAN", "program": "The DFT code, phono3py 4.13 and FourPhonon 1.3, with our own scripts for the force constants", "known_error": "In our test of r²SCAN near 300 K on 44 crystals that are bonded in three dimensions, it lay typically 13% above single crystals' measured values and 50% above polycrystals', and one in ten was off by a factor of 2."}, "notes": ["The conductivity is a mean over directions, for the perfect lattice as it is at 0 K, whether or not that survives to this temperature.", "The force constants were fitted to the forces in 58 randomly displaced supercells, with Born charges found by perturbation theory with r²SCAN.", "The strongest bonds set the cubic forces' share, which says little of a loosely held atom.", "The carriers' medians are weighted by the heat that each mode carries, and that of the free path needn't be the product of the other two. These medians follow whichever modes still carry the heat, so more scattering can raise them.", "Branches are counted from the lowest at each wavevector.", "The phonons' mesh has 273 wavevectors, and a listed mode's share of the heat is that of all its equivalent wavevectors together. The modes nearest Γ also stand for the longer waves that the mesh misses, so their shares, and those of the lowest frequencies, depend on the mesh.", "Tunnelling between branches is in the conductivity, and is left out of the shares of the heat and of the medians.", "An element's sites are numbered in the order in which the structure lists them.", "Wavevectors q are in the reciprocal axes of the conventional cell.", "The remaining notes are on the crystal's structure and ground state.", "The gap of a halide in r²SCAN is typically 25 to 35% too narrow, by our tests."], "values": {"conductivity_W_per_m_K": 2.1, "conductivity_by_axis_W_per_m_K": {"a": 2.0, "b": 2.8, "c": 1.4}, "isotopically_pure_conductivity_W_per_m_K": 2.1, "conductivity_in_100_nm_grains_W_per_m_K": 1.7, "conductivity_by_axis_within_one_100_nm_grain_W_per_m_K": {"a": 1.6, "b": 2.4, "c": 1.1}, "frequency_below_which_heat_is_carried_in_100_nm_grains_cm-1": {"50%": 54, "90%": 145}, "percent_of_heat_by_the_lowest_three_branches_in_100_nm_grains": 44, "lattice_thermal_diffusivity_mm2_per_s": 0.93, "isochoric_heat_capacity_MJ_per_m3_K": 2.25, "heat_carriers": {"median_free_path_nm": 15, "median_speed_km_per_s": 2.1, "median_lifetime_ps": 6.4, "percent_of_heat_capacity_that_carries_half_the_heat": 0.95}, "frequency_below_which_heat_is_carried_cm-1": {"50%": 43, "90%": 128}, "percent_of_heat_by_frequency_cm-1": {"0 to 25": 20, "25 to 50": 36, "50 to 75": 17, "75 to 100": 9, "100 to 125": 7, "125 to 150": 3, "150 to 175": 1, "175 to 200": 1, "200 to 225": 1, "over 225": 5}, "percent_of_heat_by_branch": {"1": 19, "2": 18, "3": 16, "4": 6, "5": 8, "6": 2, "7 to 72": 31}, "modes_that_carry_the_most_heat": [{"branch": 3, "at": "q = (1/7, 0, 0)", "equivalent_wavevectors": 2, "frequency_cm-1": 33, "speed_km_per_s": 4.3, "lifetime_ps": 26, "percent_of_heat": 4.1}, {"branch": 3, "at": "q = (0, 1/13, 0)", "equivalent_wavevectors": 2, "frequency_cm-1": 32, "speed_km_per_s": 4.4, "lifetime_ps": 22, "percent_of_heat": 3.1}, {"branch": 3, "at": "q = (0, 0, 1/3)", "equivalent_wavevectors": 2, "frequency_cm-1": 26, "speed_km_per_s": 3.6, "lifetime_ps": 27, "percent_of_heat": 3.0}, {"branch": 5, "at": "q = (1/7, 0, 1/3)", "equivalent_wavevectors": 4, "frequency_cm-1": 43, "speed_km_per_s": 4.0, "lifetime_ps": 11, "percent_of_heat": 2.5}, {"branch": 2, "at": "q = (0, 1/13, 1/3)", "equivalent_wavevectors": 4, "frequency_cm-1": 24, "speed_km_per_s": 2.4, "lifetime_ps": 30, "percent_of_heat": 2.4}, {"branch": 2, "at": "q = (1/7, 1/13, 0)", "equivalent_wavevectors": 4, "frequency_cm-1": 25, "speed_km_per_s": 2.4, "lifetime_ps": 30, "percent_of_heat": 2.3}, {"branch": 2, "at": "q = (1/7, 1/13, 1/3)", "equivalent_wavevectors": 8, "frequency_cm-1": 30, "speed_km_per_s": 2.3, "lifetime_ps": 16, "percent_of_heat": 2.1}, {"branch": 5, "at": "q = (0, 1/13, 1/3)", "equivalent_wavevectors": 4, "frequency_cm-1": 39, "speed_km_per_s": 3.8, "lifetime_ps": 10, "percent_of_heat": 2.0}], "heat_capacity_weighted_anharmonic_linewidth_percent_of_frequency": 3.9, "cubic_forces_at_classical_thermal_displacements_percent_of_harmonic": 20, "four_phonon_percent_of_heat_carrying_phonons_scattering": 7, "tunnelling_percent_of_conductivity": 15}, "structure": {"cell": {"a": 6.466, "b": 3.858, "c": 16.136}, "sites": [["Rb", "4c", 0.2237, 0.25, 0.2009], ["La", "4c", 0.2519, 0.25, 0.9413], ["F", "4c", 0.0957, 0.25, 0.8108], ["F", "4c", 0.1085, 0.25, 0.3692], ["F", "4c", 0.1344, 0.25, 0.5375], ["F", "4c", 0.4997, 0.25, 0.4436]], "relaxed_in": "r²SCAN", "starting_structure": "a measured one from the Crystallography Open Database"}, "ground_state": {"method": "r²SCAN", "program": "dft", "energy_above_hull_meV_per_atom": 0, "magnetic_order": "none"}, "notes_on_the_results": {"notes": ["The conductivity would be 6% higher without four-phonon scattering, and 1% lower in the relaxation-time approximation.", "Our own correction for the longest sound waves, which phono3py's mesh samples poorly, gives 12% of the conductivity.", "The grains' walls are taken to scatter every phonon. The conductivity in grains includes 0.32 W/(m K) of tunnelling, which was calculated again with the walls' scattering added to the modes' widths. The values by axis within one grain include tunnelling.", "Tunnelling isn't calculated again for the mean values without four-phonon scattering and with one isotope of each element, but is held at 0.32 W/(m K).", "By the fitted force constants, the lowest optical mode at Γ is 35 cm⁻¹, moving the atoms mostly along b, with 70% of its kinetic energy on La and 30% on F (11% on F3); and the lowest mode of the waves that double the cell, at q = (0, 0, 1/2), is 21 cm⁻¹, moving the atoms mostly along b, with 49% of its kinetic energy on La, 26% on Rb and 25% on F. Under 40 cm⁻¹ the fit can be off by tens of cm⁻¹, and can hide a weak instability. A mode can be low because its atoms are heavy, so these shares needn't show which atom is held most loosely.", "A separate calculation of its harmonic spectrum, by frozen waves, found no imaginary mode at its own wavevectors."]}, "run_times": {"this_property": ["Drawing of randomly displaced supercells: 3 s on 4 vCPUs (AMD EPYC).", "r²SCAN single point, 62 runs: from 9 s (72 atoms, 4 k-points) to 26 s (120 atoms, 4 k-points) on 16 vCPUs (AMD EPYC), summing to 15 min.", "r²SCAN DFPT permittivity and Born charges with their ground state (24 atoms, 24 k-points, further k-points of its own for the field's response): 17 s on 16 vCPUs (AMD EPYC).", "phono3py and FourPhonon, phonon Boltzmann transport with three-phonon scattering and randomly sampled four-phonon processes, after a fit of force constants to given forces (24 atoms, 273 three-phonon q-points): 4.9 min on 16 vCPUs (AMD EPYC).", "Together these used 5.3 vCPU-hours."]}}